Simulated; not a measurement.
{"material": "amorphous SiO₂/largely crystalline HfO₂ with an oxide layer of 75% Hg and 25% Ta", "family": "dipole layers between amorphous silica and largely crystalline hafnia", "design": {"dopant": "Hg", "codopant": "Ta", "share": 25}, "added_cations_1e14_per_cm2": {"Hg": 5.44, "Ta": 1.81}, "method": "Learned potentials made this structure. NEP89 quenched the two films, and PET-MAD relaxed them, and then, with every mass set to 25 u, melted the middle of the stack at 5000 K, held it at 3200 K for 4.5 ps, cooled it to 1400 K in 9 ps and then to 100 K, and relaxed it. r²SCAN at 500 eV (PAW, Γ point, dipole correction) then relaxed it for up to 12 steps, towards 0.12 eV/Å. Atoms tagged 0 stayed where the potentials put them, and those tagged 2 moved as one body. The undoped stacks' and crystalline oxides' values were calculated beforehand in the DFT code, with the same PAW files. A threshold shift is the vacuum step of a blank, which is the same stack with a layer of HfO₂, less this stack's.", "check_against_measurements": "This method missed its check: for six elements, differences between mean shifts were 0.32 V off, where 0.25 was allowed and predicting no change gives 0.44. That supports a large change's direction, and not its size. The other quantities are unchecked. No measured shift was compared for Hg.", "limits": "There is no silicon channel, gate metal or fixed charge, and the layer was put at the interface by hand. The potentials have no explicit long-range electrostatics. PET-MAD's energies favour large dipoles more than r²SCAN's do, so it probably exaggerates differences between layers. The slab's free faces can set its gap. The melt's height is fixed by an assumed volume for each oxide, which the added thickness mostly repeats.", "note": "This is one small glass. Its step scatters from glass to glass by 0.6 to 1.2 V, depending on the layer, so only the mean of many is a prediction. A state's shares are as the DFT code divides it among the atoms, and another division would give other shares.", "zero_of_the_shifts": "The blank only adds HfO₂ to HfO₂, which should shift nothing, yet its vacuum step lies 0.26 ± 0.05 V from that of the stack with no layer, for an unknown cause. So the zero of these shifts is unsure by about that much, and those from the blank were mostly more negative than the measured ones.", "r2SCAN": {"vacuum_step_hafnia_less_silica_eV": -1.71, "slab_gap_eV": 1.896, "highest_filled_state_shares": {"O": 0.74, "Si": 0.03, "Hf": 0.01, "Hg": 0.22, "Ta": 0.0}, "lowest_empty_state_shares": {"O": 0.48, "Si": 0.01, "Hf": 0.02, "Hg": 0.46, "Ta": 0.03}, "threshold_shift_V": 0.117, "largest_force_left_eV_per_angstrom": 2.735, "dopants": {"Hg": {"effective_coordination_number": 2.34, "oxygen_bond_angstrom": 2.179, "share_of_its_oxygens_on_Si": 0.27, "share_of_its_oxygens_on_Hf": 0.55}, "Ta": {"effective_coordination_number": 4.76, "oxygen_bond_angstrom": 1.909, "share_of_its_oxygens_on_Si": 0.44, "share_of_its_oxygens_on_Hf": 0.33}}, "Si_O_Si_bridges": 44, "oxygens_on_one_Si": 9, "O_O_bonds": 1}, "structure_from_the_learned_potentials": {"cell_angstrom": [10.5, 10.5, 29.0], "elements": "O O O Si O O Si O O Si Si Si O O Si Si O Si O Si O Si Si Si O O Si O Si O O O Si Si O O Si O O Si O O Si O O O O O O O O O O Si O Si Si O O Si O O O O O O O O Si O O O O O O O Hf Hf Hf Hf Hf Hf O Hf O Hf O O O O Hf O Hf O O O Hf O O Hf O O O O O O Hf Hf O O O O Hf Hf O O O O O O O O O O Hf O O O O O Hf Hf Hf Hf O Hf O Hf O O O O O Hf O O Hg Ta Ta O O O O O Hg Hg O Hg O Hg O Hg O", "tags": "1001000010000011101111011111001000101000010000101111001100011000011101012112222121111112122211222211221111112121212121112122212122112222121212211111111111111111111", "positions_angstrom": [[4.567, 1.68, 14.172], [1.394, 6.51, 7.345], [8.62, 4.161, 5.087], [0.156, 7.576, 11.113], [8.257, 10.079, 8.627], [5.277, 7.773, 5.559], [3.845, 8.242, 6.127], [9.301, 0.424, 6.526], [5.28, 8.107, 10.207], [4.896, 7.31, 8.838], [1.675, 0.043, 8.713], [8.517, 4.153, 8.215], [9.757, 8.275, 7.259], [2.667, 0.768, 7.676], [8.399, 9.334, 10.063], [6.389, 1.048, 10.959], [6.411, 2.073, 9.654], [6.628, 7.547, 6.413], [3.945, 6.115, 9.457], [3.365, 0.559, 14.245], [3.878, 2.536, 9.67], [5.632, 7.26, 11.613], [4.367, 3.67, 6.13], [4.759, 9.23, 16.363], [9.895, 9.167, 10.696], [9.357, 6.486, 11.562], [8.118, 6.305, 10.5], [0.308, 8.1, 12.74], [2.022, 5.938, 5.962], [6.277, 7.185, 7.98], [7.905, 7.803, 9.882], [3.202, 4.806, 5.996], [3.911, 0.792, 6.665], [8.727, 9.536, 7.177], [4.875, 0.444, 11.047], [3.847, 7.892, 7.731], [3.29, 0.501, 11.407], [3.892, 2.138, 5.707], [4.679, 3.568, 7.719], [0.535, 7.675, 8.065], [0.061, 2.708, 6.256], [6.715, 1.909, 12.299], [7.195, 4.681, 5.758], [7.486, 8.92, 6.345], [1.434, 8.998, 8.309], [0.747, 5.16, 5.245], [2.751, 1.998, 11.813], [3.81, 9.864, 5.884], [10.499, 7.095, 9.462], [7.478, 10.347, 10.956], [6.32, 8.117, 12.767], [4.806, 3.617, 11.908], [7.202, 4.192, 7.296], [10.064, 4.243, 5.907], [6.687, 6.032, 11.23], [3.076, 6.145, 10.875], [5.148, 2.332, 8.648], [7.341, 6.294, 5.696], [0.371, 0.977, 8.512], [3.469, 3.247, 11.062], [2.327, 10.477, 10.217], [2.702, 7.331, 5.373], [9.688, 4.899, 7.358], [8.979, 2.593, 8.332], [5.714, 4.137, 5.28], [1.788, 7.087, 11.058], [5.102, 4.742, 14.286], [8.322, 4.994, 9.563], [9.943, 1.676, 7.38], [4.19, 6.579, 11.998], [5.21, 1.019, 7.661], [3.683, 10.137, 15.529], [9.973, 0.751, 23.913], [8.443, 9.476, 18.12], [9.946, 9.528, 20.266], [1.224, 3.144, 21.897], [2.976, 4.561, 22.378], [1.224, 1.899, 23.484], [8.23, 7.143, 23.488], [9.984, 5.547, 18.533], [6.476, 4.562, 22.377], [8.23, 2.867, 19.779], [1.255, 4.223, 18.291], [8.299, 8.192, 19.753], [9.954, 7.018, 20.029], [2.903, 0.304, 18.648], [6.476, 7.041, 20.036], [8.235, 8.393, 21.905], [10.028, 5.181, 16.454], [1.226, 5.672, 22.097], [9.977, 9.808, 22.391], [1.227, 8.393, 21.904], [1.258, 2.888, 19.801], [1.22, 6.715, 18.275], [9.98, 8.44, 23.867], [2.975, 8.442, 23.861], [8.225, 1.896, 23.483], [2.974, 3.194, 23.853], [4.828, 7.799, 15.583], [6.504, 5.513, 18.65], [9.974, 3.192, 23.858], [4.725, 0.423, 22.094], [3.025, 9.545, 20.24], [8.124, 1.521, 18.185], [6.413, 9.546, 20.008], [6.489, 1.76, 20.034], [4.695, 8.077, 19.722], [2.963, 5.526, 18.557], [4.727, 5.676, 22.09], [10.029, 1.216, 16.392], [6.473, 3.193, 23.848], [2.932, 4.295, 20.25], [2.973, 9.81, 22.387], [6.584, 0.338, 18.426], [2.98, 5.999, 23.906], [6.505, 4.273, 20.3], [8.227, 0.42, 22.098], [10.014, 4.295, 20.237], [1.177, 9.574, 18.285], [6.418, 5.447, 16.543], [2.975, 0.753, 23.909], [8.24, 6.784, 18.201], [1.223, 0.421, 22.1], [4.723, 3.15, 21.894], [6.475, 9.811, 22.386], [8.208, 4.261, 18.361], [6.477, 6.0, 23.905], [4.151, 9.17, 17.91], [8.231, 3.144, 21.896], [8.228, 5.673, 22.094], [10.037, 0.473, 18.199], [4.752, 2.8, 19.803], [4.724, 1.899, 23.478], [4.728, 7.146, 23.484], [9.976, 5.998, 23.91], [9.977, 4.559, 22.382], [10.011, 1.778, 19.822], [1.227, 7.144, 23.489], [7.258, 3.051, 14.574], [6.478, 8.442, 23.858], [4.716, 1.25, 18.281], [4.726, 8.398, 21.902], [6.473, 0.753, 23.907], [1.165, 8.166, 19.747], [1.896, 1.279, 14.451], [2.983, 1.736, 20.125], [8.299, 7.715, 13.613], [4.822, 5.901, 15.752], [5.657, 3.023, 13.495], [3.194, 10.218, 12.857], [3.229, 5.36, 16.455], [6.193, 9.924, 16.575], [4.76, 4.188, 18.41], [2.089, 2.7, 14.63], [8.364, 8.202, 16.187], [0.886, 3.275, 16.235], [2.993, 7.024, 20.012], [8.465, 4.308, 15.606], [2.584, 4.584, 11.003], [8.921, 1.336, 14.434], [1.43, 1.582, 18.165], [10.222, 10.047, 13.145], [4.764, 6.68, 18.185]]}, "structure_after_r2SCAN": {"cell_angstrom": [10.5, 10.5, 29.0], "elements": "O O O Si O O Si O O Si Si Si O O Si Si O Si O Si O Si Si Si O O Si O Si O O O Si Si O O Si O O Si O O Si O O O O O O O O O O Si O Si Si O O Si O O O O O O O O Si O O O O O O O Hf Hf Hf Hf Hf Hf O Hf O Hf O O O O Hf O Hf O O O Hf O O Hf O O O O O O Hf Hf O O O O Hf Hf O O O O O O O O O O Hf O O O O O Hf Hf Hf Hf O Hf O Hf O O O O O Hf O O Hg Ta Ta O O O O O Hg Hg O Hg O Hg O Hg O", "tags": "1001000010000011101111011111001000101000010000101111001100011000011101012112222121111112122211222211221111112121212121112122212122112222121212211111111111111111111", "positions_angstrom": [[4.653, 1.555, 14.161], [1.394, 6.51, 7.345], [8.62, 4.161, 5.087], [0.146, 7.619, 11.096], [8.257, 10.079, 8.627], [5.277, 7.773, 5.559], [3.845, 8.242, 6.127], [9.301, 0.424, 6.526], [5.268, 8.127, 10.196], [4.896, 7.31, 8.838], [1.675, 0.043, 8.713], [8.517, 4.153, 8.215], [9.757, 8.275, 7.259], [2.667, 0.768, 7.676], [8.424, 9.352, 10.08], [6.413, 1.064, 10.951], [6.411, 2.084, 9.653], [6.628, 7.547, 6.413], [3.934, 6.128, 9.474], [3.352, 0.562, 14.247], [3.871, 2.528, 9.666], [5.615, 7.288, 11.594], [4.367, 3.67, 6.13], [4.895, 9.123, 16.074], [9.896, 9.148, 10.762], [9.37, 6.477, 11.525], [8.11, 6.318, 10.463], [0.22, 7.994, 12.85], [2.022, 5.938, 5.962], [6.277, 7.185, 7.98], [7.913, 7.82, 9.879], [3.202, 4.806, 5.996], [3.911, 0.792, 6.665], [8.727, 9.536, 7.177], [4.882, 0.499, 11.14], [3.847, 7.892, 7.731], [3.269, 0.51, 11.392], [3.892, 2.138, 5.707], [4.679, 3.568, 7.719], [0.535, 7.675, 8.065], [0.061, 2.708, 6.256], [6.834, 1.962, 12.256], [7.195, 4.681, 5.758], [7.486, 8.92, 6.345], [1.434, 8.998, 8.309], [0.747, 5.16, 5.245], [2.652, 1.984, 11.743], [3.81, 9.864, 5.884], [10.524, 7.092, 9.467], [7.482, 10.353, 10.962], [6.288, 8.192, 12.718], [4.732, 3.504, 11.938], [7.202, 4.192, 7.296], [10.064, 4.243, 5.907], [6.695, 6.064, 11.24], [3.06, 6.168, 10.886], [5.148, 2.332, 8.648], [7.341, 6.294, 5.696], [0.371, 0.977, 8.512], [3.408, 3.234, 11.036], [2.364, 10.431, 10.194], [2.702, 7.331, 5.373], [9.688, 4.899, 7.358], [8.979, 2.593, 8.332], [5.714, 4.137, 5.28], [1.78, 7.128, 11.11], [5.31, 4.659, 14.219], [8.305, 4.991, 9.564], [9.943, 1.676, 7.38], [4.187, 6.588, 12.007], [5.21, 1.019, 7.661], [3.636, 10.009, 15.466], [10.11, 0.42, 23.586], [8.449, 9.151, 17.927], [10.098, 9.22, 19.89], [1.361, 2.814, 21.57], [3.113, 4.231, 22.052], [1.361, 1.568, 23.158], [8.366, 6.813, 23.161], [10.159, 5.245, 18.28], [6.613, 4.232, 22.051], [8.384, 2.557, 19.442], [1.357, 3.912, 17.97], [8.396, 7.818, 19.48], [10.132, 6.693, 19.755], [3.016, 0.022, 18.296], [6.563, 6.706, 19.696], [8.372, 8.062, 21.579], [10.182, 5.262, 16.073], [1.362, 5.341, 21.771], [10.113, 9.477, 22.064], [1.364, 8.063, 21.578], [1.345, 2.563, 19.438], [1.373, 6.408, 17.973], [10.116, 8.109, 23.541], [3.112, 8.111, 23.534], [8.362, 1.566, 23.156], [3.11, 2.863, 23.527], [4.932, 7.692, 15.312], [6.661, 5.184, 18.33], [10.111, 2.862, 23.532], [4.861, 0.093, 21.768], [3.161, 9.222, 19.892], [8.337, 1.194, 17.774], [6.525, 9.226, 19.765], [6.66, 1.441, 19.661], [4.833, 7.788, 19.422], [3.066, 5.173, 18.244], [4.864, 5.345, 21.763], [10.112, 0.149, 15.86], [6.61, 2.862, 23.522], [3.089, 3.934, 19.903], [3.11, 9.479, 22.06], [6.725, 0.028, 18.169], [3.117, 5.668, 23.58], [6.668, 3.924, 19.947], [8.364, 0.089, 21.772], [10.12, 3.95, 19.908], [1.342, 9.189, 17.974], [6.66, 5.334, 16.29], [3.112, 0.423, 23.583], [8.41, 6.426, 17.983], [1.36, 0.091, 21.773], [4.859, 2.819, 21.568], [6.612, 9.48, 22.06], [8.382, 3.918, 17.954], [6.614, 5.669, 23.579], [4.439, 8.927, 17.661], [8.368, 2.813, 21.57], [8.364, 5.342, 21.768], [10.183, -0.001, 18.112], [4.866, 2.496, 19.465], [4.86, 1.568, 23.152], [4.865, 6.815, 23.158], [10.113, 5.667, 23.584], [10.114, 4.228, 22.056], [10.096, 1.409, 19.608], [1.364, 6.814, 23.162], [7.261, 2.766, 14.683], [6.615, 8.111, 23.532], [4.841, 0.985, 17.978], [4.863, 8.067, 21.576], [6.61, 0.422, 23.58], [1.368, 7.814, 19.445], [2.025, 1.443, 14.698], [3.075, 1.424, 19.738], [8.246, 7.56, 13.417], [4.951, 5.833, 15.701], [5.67, 2.932, 13.443], [3.112, 10.251, 12.858], [3.262, 5.174, 16.138], [6.302, 9.898, 16.174], [4.91, 3.895, 18.046], [2.274, 2.886, 14.109], [8.536, 7.945, 15.953], [1.213, 4.145, 15.189], [3.175, 6.676, 19.678], [8.543, 4.277, 15.354], [2.568, 4.604, 11.026], [8.517, 1.144, 15.323], [1.389, 1.184, 17.852], [10.758, 9.571, 14.17], [4.891, 6.376, 17.745]]}, "run_times": ["melt and quench of 2 cells with the learned potential PET-MAD, 64 runs (163 atoms): 2,090 to 4,747 s each on 4 vCPUs (AMD EPYC, Intel Xeon).", "r²SCAN relaxation, 121 runs (163 atoms): 178 to 1,068 s each on 16 vCPUs (AMD EPYC, Intel Xeon).", "HSE06 single point, 3 runs (163 atoms): 569 to 988 s each on 16 vCPUs (AMD EPYC, Intel Xeon)."]}